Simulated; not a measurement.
{"formula": "Cs2PtAs", "space_group": "Amm2", "property": "relaxed structure and formation energy", "method": {"name": "r²SCAN+rVV10", "program": "our DFT code", "known_error": "On compounds with a large volume per atom in our tests, it missed measured formation enthalpies by 0.06 eV per atom and volumes by 1.7% on average. Its competing phases and elements may have used any of our builds. Put on one zero, their energies agreed within 0.13 meV per atom in nine of ten, but about one magnetic run in fifty ended in another state."}, "notes": ["The values with spin–orbit coupling rest on a further run, with no atom moved and the spins started along c. All the others leave it out. In our tests on six compounds, our DFT code and VASP differed by 0.01 eV per atom on average in the coupling's effect on the formation energy.", "The hull is built from a list of measured and predicted phases of these elements, in the same method. Most of those were relaxed by a learned potential and then loosely by DFT, which in a few left the potential's cell as it was.", "In our tests the cohesive energies of 22 transition metals missed by 0.4 eV per atom on average, and a compound carries its elements' errors in proportion.", "The states at the Fermi level are averaged over about 0.1 eV.", "A label such as Cs1 counts that element's sites, in the structure's order.", "The formation energy is relative to bcc Cs, fcc Pt and grey As.", "Our list of phases has no other structure of this formula, so none was compared.", "r²SCAN+rVV10 can give a metal moments that are too large, or that the real one lacks, and can choose the wrong order."], "structure": {"cell": {"a": 6.839, "b": 11.008, "c": 7.462}, "sites": [["Cs", "4d", 0, 0.1678, 0], ["Cs", "4e", 0.5, 0.1753, 0.3337], ["Pt", "4c", 0.292, 0, 0.6697], ["As", "2a", 0, 0, 0.4988], ["As", "2b", 0.5, 0, 0.9288]], "relaxed_in": "r²SCAN+rVV10", "before_relaxation": {"source": "a calculated one from the Alexandria database", "space_group": "Amm2", "cell": {"a": 7.764, "b": 11.228, "c": 7.188}, "sites": [["Cs", "4d", 0, 0.1669, 0], ["Cs", "4e", 0.5, 0.1695, 0.3515], ["Pt", "4c", 0.2625, 0, 0.6771], ["As", "2a", 0, 0, 0.503], ["As", "2b", 0.5, 0, 0.8924]]}}, "values": {"formation_energy_eV_per_atom": -0.533, "energy_above_hull_meV_per_atom": 0, "cohesive_energy_eV_per_atom": 3.22, "band_gap_eV": 0.0, "states_at_fermi_level_per_eV_per_atom": 0.31, "unenhanced_sommerfeld_coefficient_mJ_per_K2_per_mol_of_atoms": 0.73, "density_g_per_cm3": 6.34, "volume_Å3_per_atom": 35.11, "magnetic_order": "antiferromagnetic", "kind_of_order_is_decided_in_this_method": true, "net_moment_μB_per_formula_unit": 0.0, "formation_energy_with_spin_orbit_eV_per_atom": -0.513, "band_gap_with_spin_orbit_eV": 0.0, "states_at_fermi_level_with_spin_orbit_per_eV_per_atom": 0.38, "dimensions_of_bonding": 3, "is_polar": true, "nearest_neighbours_Å": {"Pt–As": 2.37, "Cs–Pt": 3.47, "Cs–As": 3.58}, "neighbours": {"Cs1": "5 As at 3.66 to 4.17 Å, 2 Pt at 3.67 Å and 7 Cs at 3.69 to 4.23 Å", "Cs2": "4 Pt (2 at 3.47 and 2 at 4.04 Å), 4 As (1 at 3.58, 1 at 3.64 and 2 at 4.12 Å) and 7 Cs at 3.86 to 4.23 Å [1 more As at 4.84 Å]", "Pt": "2 As at 2.37 and 2.40 Å (159° apart), 1 Pt at 2.85 Å and 6 Cs (2 at 3.47, 2 at 3.67 and 2 at 4.04 Å) [1 more Pt at 3.99 Å]", "As1": "2 Pt at 2.37 Å (115° apart) and 10 Cs (2 at 3.66 and 8 at 4.12 to 4.17 Å)", "As2": "2 Pt at 2.40 Å (73° apart) and 8 Cs (2 at 3.58, 2 at 3.64 and 4 at 3.92 Å)"}, "lowest_mixture_of_other_formulas": [{"formula": "Cs5PtAs2", "space_group": "P6_3/mmc", "share_of_atoms": 0.583, "formation_energy_eV_per_atom": -0.507, "structure_is_by_analogy": true}, {"formula": "CsPtAs", "space_group": "P2_1/c", "share_of_atoms": 0.312, "formation_energy_eV_per_atom": -0.632, "structure_is_from": "Alexandria"}, {"formula": "Cs3Pt7", "space_group": "P6/m", "share_of_atoms": 0.104, "formation_energy_eV_per_atom": -0.216, "structure_is_from": "our own calculations"}], "energy_above_that_mixture_meV_per_atom": -17}, "notes_on_the_results": {"notes": ["DFT reaches this structure both by itself and after a learned potential has taken the relaxation's first steps. No distortion of lower symmetry was looked for, except any that an order of spins or orbitals brings, so the crystal may be unstable against one."]}, "run_times": {"relaxation_and_ground_state": ["The learned potential PET-MAD, first guess at the structure, which DFT may not use (8 atoms): 10 s on 4 vCPUs (Intel Xeon).", "Our DFT code, r²SCAN+rVV10 single point, 4 runs (8 atoms): from 12 s (36 k-points, spin-polarised) to 33 s (128 k-points, spin-polarised, light settings) on 4 vCPUs, summing to 79 s.", "Our DFT code, r²SCAN+rVV10 single point, 20 runs (spin-polarised, light settings): from 4 s (8 atoms, 144 k-points) to 57 s (32 atoms, 48 k-points) on 16 vCPUs, summing to 7.6 min.", "Our DFT code, r²SCAN+rVV10 relaxation, 5 runs (spin-polarised): from 15 s (8 atoms, 60 k-points, 4 steps) to 2.3 min (8 atoms, 360 k-points, 6 steps) on 16 vCPUs, summing to 5.1 min.", "Our DFT code, r²SCAN+rVV10 single point with band energies (16 atoms, 180 k-points, bands at 107 k-points, spin-polarised): 80 s on 16 vCPUs (Intel Xeon).", "Our DFT code, r²SCAN+rVV10 single point with density of states (16 atoms, 54 k-points, 432-point k-mesh for the density of states, spin-polarised): 2.5 min on 16 vCPUs (Intel Xeon).", "Our DFT code, r²SCAN+rVV10+SOC single point with density of states (16 atoms, 54 k-points, 432-point k-mesh for the density of states): 62 s on 16 vCPUs (AMD EPYC).", "Together these used 4.8 vCPU-hours."]}}